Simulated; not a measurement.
{"formula": "Ba2Sr2Ga3", "space_group": "C2/m", "property": "optical response and colour of a metal", "method": {"name": "r²SCAN", "program": "dft", "known_error": "In our tests on 21 metals, its reflectance near 633 nm missed the measured one by 4 percentage points in the median, but by 19 to 28 in copper, TiN and AuAl₂, and in an earlier test by 38 in VN."}, "notes": ["The spectrum is that of independent particles, without local fields or spin–orbit coupling. The free electrons' damping isn't calculated, but taken as 0.1 eV. The transitions between bands are smeared by 0.1 eV, and their lifetimes, which would smooth peaks and dips, are left out.", "A reflectance is a flat surface's at normal incidence, and the colour is that of its mirror reflection in daylight. They and ε are means over polarisations. The film is free-standing and has that mean ε, and the sunlight is AM1.5G. The sphere is far smaller than the wavelength, and a value for a range is a mean over photon energy.", "The lowest plasmon is taken as the first energy at which ε₁ rises through zero with an ε₂ under 2, or under 5 if that zero is sharp. The strongest peak of energy loss can lie far higher. Over 8 eV ε₁ often grazes zero, so the plasmon can be many eV wide, and another zero could have counted. Its energy hasn't been tested against measurement."], "values": {"unscreened_plasma_energy_of_free_electrons_eV": 2.71, "least_unscreened_plasma_energy_over_polarisations_eV": 1.9, "polarisation_of_plasmon_and_onset": "in the direction in which the crystal conducts best", "lowest_plasmon_eV": 9.63, "interband_onset_eV": null, "reflectance_percent": {"450 nm": 49, "550 nm": 53, "633 nm": 56, "650 nm": 57}, "permittivity_at_633_nm": {"ε1": -4.8, "ε2": 12}, "interband_ε2": {"0.5 eV": 45, "0.75 eV": 36, "1 eV": 27, "1.25 eV": 22, "1.5 eV": 19, "2 eV": 12, "3 eV": 6.2, "5 eV": 3.5}, "plasmonic_quality_−ε1/ε2_at_633_nm": 0.39, "colour_CIELAB": {"L*": 78, "a*": 0, "b*": 5, "C*": 5}, "sunlight_absorbed_by_an_opaque_piece_percent": 43, "daylight_through_a_10_nm_film_percent": 38, "width_of_hyperbolic_range_eV": 0.0, "absorption_of_a_small_sphere_in_water_um2_per_um3": {"400 to 700 nm": 32, "700 to 1350 nm": 6.7}, "mean_interband_ε2_from_800_to_2500_nm": 29}, "structure": {"cell": {"a": 15.562, "b": 4.106, "c": 8.685, "beta": 112.43}, "sites": [["Ba", "4i", 0.3251, 0, 0.7264], ["Sr", "4i", 0.4154, 0, 0.2203], ["Ga", "2a", 0, 0, 0], ["Ga", "4i", 0.0776, 0, 0.4757]], "relaxed_in": "r²SCAN", "starting_structure": "a calculated one from the Alexandria database"}, "ground_state": {"method": "r²SCAN", "program": "dft", "energy_above_hull_meV_per_atom": 96, "magnetic_order": "none"}, "notes_on_the_results": {"notes": ["The free electrons' plasma energy is 2.71 eV (3.6 along b, 2.3 at 14° from c and 1.9 at 37° from a). The plasmon is given for light polarised in the direction in which the crystal conducts best. With the transitions between bands, the lowest plasmon lies at 9.63 eV, where that polarisation's ε₁ rises through zero and ε₂, with the free electrons' part, is 0.50.", "For light polarised in the direction in which the crystal conducts best, the ε₂ of the transitions between bands is already over 1 at 0.3 eV, the lowest energy that is looked at, so no onset is given. A clear window, in which it stays under 1 just above the plasmon, is looked for only where the plasmon lies under 5 eV.", "At 633 nm, depending on the polarisation, the reflectance runs from 53 to 58%, a contrast of 5 points.", "The absorption of a small sphere of it in water has no strong, clear peak between 0.5 and 5 eV, but rises to 108 μm² per μm³ by 5 eV. The sphere's plasmon needs ε₁ near −3.5 and a small ε₂.", "From 0.3 eV, the lowest energy that is looked at, to 1.62 eV, ε₁ is negative for one polarisation and positive for another. But to count as hyperbolic it has to be larger in size than ε₂ in both, and no such range is 0.05 eV wide. Within that stretch it comes nearest at 1.10 eV, where ε is −13 + 24i along b and 8.9 + 22i at 37° from a."]}, "run_times": {"this_property": ["r²SCAN single point with independent-particle optics (7 atoms, 240 k-points, 129 bands, k·p interpolation between the k-points): 78 s on 4 vCPUs (AMD EPYC)."]}}